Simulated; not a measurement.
{"formula": "Mg3CuAg2In3", "space_group": "P-62m", "property": "electric field gradients and quadrupole couplings", "method": {"name": "r²SCAN", "program": "dft", "known_error": "In our tests on 74 crystals, 83 quadrupole couplings of various elements lay typically 10% from the measured ones, and within 25% four times in five, though small ones can be far off."}, "notes": ["The gradients are for atoms at rest. Vzz is the tensor's principal value of largest size. A coupling is the size of eQVzz/h, for the isotope's tabulated quadrupole moment Q (Stone, IAEA, INDC(NDS)-0833, 2021).", "Spin–orbit coupling is left out, which can move the gradients at and beside In. In our tests it moved some heavy elements' by next to nothing, and Bi's in Bi₂Se₃ by over half."], "caution": "Some of these results are doubtful; see the notes after them.", "values": {"sites": {"Mg": {"Vzz_1e21_V_per_m2": 0.3, "asymmetry": 0.96, "isotope": "25Mg", "quadrupole_coupling_size_MHz": 1.45, "highest_NQR_line_MHz": 0.386}, "Cu": {"Vzz_1e21_V_per_m2": 1.98, "asymmetry": 0.0, "Vzz_axis": "along c", "isotope": "63Cu", "quadrupole_coupling_size_MHz": 10.5, "highest_NQR_line_MHz": 5.25}, "Ag": {"Vzz_1e21_V_per_m2": 6.58, "asymmetry": 0.0}, "In": {"Vzz_1e21_V_per_m2": 6.68, "asymmetry": 0.07, "isotope": "115In", "quadrupole_coupling_size_MHz": 125, "highest_NQR_line_MHz": 20.8}}}, "structure": {"cell": {"a": 7.806, "c": 3.324}, "sites": [["Mg", "3f", 0.3782, 0, 0], ["Cu", "1a", 0, 0, 0], ["Ag", "2d", "1/3", "2/3", 0.5], ["In", "3g", 0.7257, 0, 0.5]], "relaxed_in": "r²SCAN", "starting_structure": "a calculated one from the Alexandria database"}, "ground_state": {"method": "r²SCAN", "program": "dft", "energy_above_hull_meV_per_atom": 0, "magnetic_order": "none"}, "notes_on_the_results": {"notes": ["By Löwdin's projections, Cu's d orbitals hold 9.77 electrons, and dxy + dx²−y² − (dxz + dyz)/2 − dz² is +0.01, with z along the axis of Vzz. These counts move charge from anions to cations, so they compare only between sites with like neighbours, and to about 0.03 electron. A positive imbalance makes Vzz more positive, but uneven p orbitals, which aren't counted, often outweigh it.", "At Mg, Ag and In, a coarser mesh of k-points may change the gradient by up to a quarter, or by 0.04 × 10²¹ V/m² where it is small.", "Where the asymmetry is near 1, Vzz's sign and axis say little."]}, "run_times": {"this_property": ["r²SCAN single point with electric field gradients (9 atoms, 3,025 k-points): 26 s on 16 vCPUs (AMD EPYC).", "r²SCAN single point with electric field gradients (9 atoms, 1,216 k-points): 46 s on 4 vCPUs (AMD EPYC).", "r²SCAN single point (9 atoms, 735 k-points): 31 s on 4 vCPUs (AMD EPYC).", "Together these used 12 vCPU-minutes."]}}